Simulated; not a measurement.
{"formula": "C12H8Ag2N8O6", "space_group": "C2/c", "property": "refractive index and optical absorption", "method": {"name": "r²SCAN+rVV10 by independent particles, moved to HSE06's gap, without excitons, local fields, phonons or spin–orbit coupling", "program": "dft", "known_error": "In our tests on 54 crystals with direct gaps over 1.2 eV, it missed the refractive index measured below the gap by 3% on average, while Abbe numbers were about a quarter too high, and absorption near the edge was often only half the measured."}, "notes": ["Local fields, which are strong in a molecule or a molecular ion, would lower the index most along its bonds, and can halve the birefringence, though they hardly changed a carbonate's.", "The onsets share the error of HSE06's gap. In our tests on 80 compounds of Cu or Ag, HSE06 missed the measured gap by 0.35 eV on average, and was usually too narrow.", "The remaining notes are on the crystal's structure and ground state.", "r²SCAN+rVV10 puts Cu's and Ag's filled d levels too high, so such a compound's gap is typically 0.6 to 1.1 eV too narrow, and can close."], "values": {"refractive_index_at_long_wavelengths": 1.96, "electronic_permittivity": 3.83, "refractive_index_at_589_nm": 2.1, "refractive_index_at_589_nm_by_polarisation": {"at 27° from c": 1.7, "along b": 2.19, "at 30° from a": 2.34}, "birefringence_at_long_wavelengths": 0.536, "birefringence_at_589_nm": 0.639, "abbe_number": null, "onset_of_direct_absorption_at_1_per_μm_eV": 2.45, "onset_above_band_gap_eV": 0.04, "onset_of_direct_absorption_at_10_per_μm_eV": 3.21, "direct_absorption_at_589_nm_per_μm": 0, "efficiency_of_an_ideal_solar_cell_0.5_μm_thick_by_direct_absorption_percent": 13.2}, "structure": {"cell": {"a": 10.65, "b": 9.793, "c": 14.154, "beta": 92.88}, "sites": [["Ag", "8f", 0.0988, 0.0597, 0.3874], ["C", "8f", 0.0549, 0.3033, 0.0412], ["C", "8f", 0.0575, 0.3621, 0.7744], ["C", "8f", 0.1106, 0.2357, 0.7985], ["C", "8f", 0.1514, 0.3975, 0.0353], ["C", "8f", 0.1722, 0.1836, 0.1529], ["C", "8f", 0.2302, 0.2222, 0.8538], ["O", "8f", 0.1427, 0.1009, 0.5715], ["O", "8f", 0.1793, 0.3579, 0.3515], ["O", "8f", 0.2051, 0.3101, 0.5941], ["N", "8f", 0.0546, 0.1171, 0.7742], ["N", "8f", 0.0657, 0.1966, 0.1003], ["N", "8f", 0.223, 0.1831, 0.6046], ["N", "8f", 0.2411, 0.1153, 0.9129], ["H", "8f", 0.0306, 0.31, 0.5036], ["H", "8f", 0.1048, 0.4563, 0.7954], ["H", "8f", 0.1449, 0.4825, 0.9862], ["H", "8f", 0.1803, 0.0966, 0.2002]], "relaxed_in": "r²SCAN+rVV10", "starting_structure": "a measured one from the Crystallography Open Database"}, "ground_state": {"method": "r²SCAN+rVV10", "program": "dft", "energy_above_hull_meV_per_atom": 487, "magnetic_order": "none"}, "notes_on_the_results": {"notes": ["Every transition is moved up by 1.04 eV, which makes the least direct gap 2.44 eV, as in HSE06. The band gap in HSE06 is 2.41 eV, and without phonons nothing is absorbed between the two.", "The transition across r²SCAN+rVV10's least direct gap, at Γ, is weak: its Kane energy 2|p|²/m is 0.02 eV, as a mean over polarisations. The first transition at that point whose mean Kane energy is 1 eV or more lies 2.00 eV higher.", "Some polarisation reaches 1 per μm at 2.44 eV, and at 2.93 eV all of them do, a spread of 0.49 eV. The first polarisation lies along b and the last perpendicular to the ab plane, 90° apart.", "Up to 9 eV, the mean ε₂, smoothed by 0.1 eV, has 5 peaks, of which the lowest in energy and the most prominent are 1.8 at 3.3 eV, 3.9 at 4.4 eV, 2.4 at 5.9 eV and 3.5 at 7.2 eV.", "The mean index rises by 0.2127 from 656 to 486 nm, for an Abbe number of 5.2, which doesn't count, since the crystal absorbs at or near those wavelengths.", "Sunlight (AM1.5G) offers 7.4 mA/cm² above the band gap of 2.41 eV, of which a film 500 nm thick on a mirror, with no reflection at its front, absorbs 6.8. With only the radiative loss of a perfect absorber with that gap, a film's efficiency would be 13.2%."]}, "run_times": {"this_property": ["HSE06 single point with band energies (72 atoms, 18 k-points, bands at 6 k-points): 45 s on 32 vCPUs (AMD EPYC).", "r²SCAN+rVV10 single point with independent-particle optics (72 atoms, 30 k-points, 346 bands, k·p interpolation between the k-points): 68 s on 16 vCPUs (AMD EPYC).", "r²SCAN+rVV10 single point with independent-particle optics (72 atoms, 30 k-points, 1 k-point for the optics, 86 empty bands): 44 s on 16 vCPUs (AMD EPYC).", "Together these used 54 vCPU-minutes."]}}